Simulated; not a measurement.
{"formula": "C38H32Cl4Si2", "space_group": "P-1", "property": "orbital make-up of the electronic states", "method": {"name": "r²SCAN+rVV10, with Löwdin's projections of the states", "program": "our DFT code", "known_error": "In our tests on 61 crystals, our DFT code and VASP agreed within 0.05 eV on a centre and 1 point on a share nine times in ten, but another choice of orbitals often changes a share by 10 to 60% of itself, and typically moves a centre by 0.1 eV, or by 0.3 for an early metal's d and 0.7 for a metal's p."}, "notes": ["Our DFT code projects the states on free atoms' orbitals, made orthogonal by Löwdin's method, and our own script averages over energy, so counts and shares are approximate.", "A shell's centre is the mean energy of the middle 80% of its filled states, over all its element's atoms, and its marks are the means around their 10% and 90% points. Its count includes its share of the bonds, so a formally empty shell has one too.", "Energies are from the valence-band top, and states are counted down to −12 eV, or −17 for Si 3p, C 2p and Cl 3p. A shell may have gaps between its marks, so its centre is a mean and needn't be a level. Weight in a distant band can pull a mark far out, and the centre too.", "The shares of the highest filled and the lowest empty state are means over any states that are degenerate with them. Those within 0.3 eV can differ, since a flatter band nearby can outweigh that state.", "The rest of the states lies in shells that aren't named, such as most elements' outer s, or in no orbital, as between the atoms.", "The remaining notes are on the crystal's structure and ground state.", "In a crystal of molecules, the gap in r²SCAN+rVV10 was typically 35 to 45% narrower than by G₀W₀ in our tests."], "structure": {"cell": {"a": 7.49, "b": 9.922, "c": 12.606, "alpha": 111.08, "beta": 99.19, "gamma": 102.47}, "sites": [["Si", "2i", 0.118, 0.2587, 0.03], ["C", "2i", 0.0166, 0.0869, 0.7646], ["C", "2i", 0.0234, 0.9667, 0.3624], ["C", "2i", 0.0557, 0.1407, 0.8714], ["C", "2i", 0.0893, 0.2318, 0.3658], ["C", "2i", 0.097, 0.1384, 0.4249], ["C", "2i", 0.105, 0.7549, 0.9203], ["C", "2i", 0.1511, 0.388, 0.4287], ["C", "2i", 0.1667, 0.1986, 0.5473], ["C", "2i", 0.169, 0.902, 0.41], ["C", "2i", 0.1775, 0.0925, 0.6066], ["C", "2i", 0.2172, 0.4508, 0.5505], ["C", "2i", 0.2224, 0.3553, 0.6082], ["C", "2i", 0.2227, 0.7835, 0.3379], ["C", "2i", 0.2294, 0.4542, 0.0438], ["C", "2i", 0.2391, 0.9635, 0.5325], ["C", "2i", 0.2909, 0.198, 0.1123], ["C", "2i", 0.3465, 0.7234, 0.3877], ["C", "2i", 0.3597, 0.8988, 0.5801], ["C", "2i", 0.4146, 0.7799, 0.509], ["H", "2i", 0.034, 0.1817, 0.2711], ["H", "2i", 0.0812, 0.6693, 0.8314], ["H", "2i", 0.1447, 0.462, 0.3835], ["H", "2i", 0.1617, 0.8659, 0.9199], ["H", "2i", 0.1395, 0.4845, -0.0155], ["H", "2i", 0.1673, 0.7391, 0.2434], ["H", "2i", 0.2139, 0.7375, 0.9786], ["H", "2i", 0.2271, 0.0878, 0.1119], ["H", "2i", 0.2612, 0.5722, 0.6009], ["H", "2i", 0.2583, 0.5388, 0.1336], ["H", "2i", 0.2807, 0.1532, 0.6918], ["H", "2i", 0.3447, 0.2792, 0.2044], ["H", "2i", 0.3642, 0.46, 0.0202], ["H", "2i", 0.3907, 0.6318, 0.332], ["H", "2i", 0.4129, 0.1919, 0.0753], ["H", "2i", 0.4897, 0.2666, 0.4511], ["Cl", "2i", 0.2977, 0.4364, 0.7612], ["Cl", "2i", 0.4415, 0.9628, 0.7318]], "relaxed_in": "r²SCAN+rVV10", "starting_structure": "a measured one from the Crystallography Open Database"}, "values": {"filled_shells": {"Si 3p": {"electrons_per_atom": 1.9, "centre_eV": null, "lower_mark_eV": null, "upper_mark_eV": -1.7}, "C 2p": {"electrons_per_atom": 3.1, "centre_eV": null, "lower_mark_eV": null, "upper_mark_eV": -0.8}, "H 1s": {"electrons_per_atom": 0.7, "centre_eV": -5.34, "lower_mark_eV": -11.2, "upper_mark_eV": -2.9}, "Cl 3p": {"electrons_per_atom": 5.1, "centre_eV": -3.05, "lower_mark_eV": -6.3, "upper_mark_eV": -1.1}}, "shares_within_0.3_eV_of_the_valence_band_top_percent": {"C 2p": 87, "Cl 3p": 12, "the rest": 1}, "shares_within_0.3_eV_of_the_conduction_band_bottom_percent": {"C 2p": 89, "Cl 3p": 1, "H 1s": 1, "the rest": 9}, "shares_of_the_highest_filled_state_percent": {"C 2p": 99, "Cl 3p": 1, "the rest": 1}, "shares_of_the_lowest_empty_state_percent": {"C 2p": 89, "H 1s": 1, "Cl 3p": 1, "the rest": 9}}, "ground_state": {"method": "r²SCAN+rVV10", "program": "our DFT code", "energy_above_hull_meV_per_atom": 235, "magnetic_order": "none"}, "notes_on_the_results": {"notes": ["Part of Si 3p lies far down, among the s bands, which pull its lower mark down to −11.8 eV, and can pull its centre too, which comes out at −4.54 eV, so neither is given as a value.", "Part of C 2p lies far down, among the s bands, which pull its lower mark down to −11.2 eV, and can pull its centre too, which comes out at −4.70 eV, so neither is given as a value."]}, "run_times": {"this_property": ["Our DFT code, r²SCAN+rVV10 single point with density of states (76 atoms, 36 k-points, 280-point k-mesh for the density of states): 3.8 min on 16 vCPUs (AMD EPYC)."]}}